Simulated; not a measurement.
{"material": "amorphous In₁₄Ge₁₁Te₇₅", "family": "selector and phase-change alloys", "design": {"base": "Te", "second": "In", "second_percent": 14, "third": "Ge", "third_percent": 11, "fourth": null, "fourth_percent": 0}, "nominal_atomic_percent": {"Ge": 11.0, "In": 14.0, "Te": 75.0}, "method": "One cell of this glass, which learned potentials quenched from the melt and DFT then relaxed. One cell's values scatter about the glass's. The melts were cooled under a load, which was chosen to bring six trial glasses near their measured densities. So fast a quench leaves more disorder than a real glass has, and the composition may really crystallise or unmix. VASP then calculated the cells in r²SCAN+rVV10 at one k-point, without spin. A cell counts as relaxed if no force is over 0.15 eV/Å. A learned potential proposes how the ions follow a strain or a field, and directions in which it slides are pinned. That can leave one cell's modulus a fifth too high. The moduli are Voigt's averages, an upper bound. Neighbours are counted within 0.4 Å of the sum of their covalent radii but not across four-membered rings, and their means are over the atoms. The mean bond length averages each kind of bond's median. The formation energy is from the elements' crystals and molecules, whose runs had their own cutoff and k-meshes, with no correction. The electrons' responses are plain r²SCAN's. The spectrum is of independent electrons on a finer mesh, with the empty bands raised by HSE06's shift. Tauc's line is fitted where α is 100,000 to 400,000 per cm. The index is at 1550 nm, from that spectrum alone. The index leaves out the defects' absorption, below the Tauc gap or under 0.25 eV in r²SCAN. A nearly gapless cell's index can be a fifth from the others'.", "check_against_measurements": {"summary": "Against measurements on chalcogenide films and glasses, this method's mean error, and its root-mean-square error in a change, were: density 3% low and 4% (32 cases, and 1 with no value); Young's modulus 14% low and 20% (32 cases); index 7% high and 11% (18 cases); dielectric constant κ 4% high and 24% (8 cases, and 2 with no value); Tauc gap 22% low and 29% (27 cases). Over amorphous materials of all sorts, they were 1% high and 2% for 50 bond lengths, and 1% high and 13% for 53 coordination numbers. Between like materials the Tauc gap did no better than predicting no change. There were too few cases to judge dielectric constant κ. No formation energy or thermal conductivity was compared.", "properties": {"density": {"bar": "met", "least_change_taken_as_resolved": "10%"}, "Young's modulus": {"bar": "missed, with an error in a change of 20%, against a bar of 13% and 44% for predicting no change", "least_change_taken_as_resolved": "22%"}, "refractive index": {"bar": "missed, with an error in a change of 11%, against a bar of 3.5% and 22% for predicting no change", "least_change_taken_as_resolved": "13%"}, "mean bond length": {"bar": "missed, with an error in a change of 2.7% among films, against a bar of 2% and 22% for predicting no change", "least_change_taken_as_resolved": "4%"}, "mean coordination number": {"bar": "missed, with an error in a change of 13% (15% among films), against a bar of 10% and 69% for predicting no change", "least_change_taken_as_resolved": "17%"}}, "failed": {"Tauc gap, between like materials": "an error in a change of 29%, against a bar of 9% and 24% for predicting no change"}}, "atoms_in_the_cell": {"Ge": 11, "In": 14, "Te": 75}, "density_g_per_cm3": 5.676, "youngs_modulus_gpa": 23.61, "mean_coordination": 2.96, "mean_bond_length_angstrom": 2.819, "formation_energy_ev_per_atom": -0.065, "refractive_index": 4.556, "tauc_gap_ev": 0.65, "bulk_modulus_gpa": 20.165, "shear_modulus_gpa": 9.047, "electronic_dielectric_constant": 17.637, "hse06_gap_between_levels_at_gamma_ev": 0.731, "failures": [], "structure_from_the_learned_potential": {"cubic_cell_side_angstrom": 15.057, "positions_angstrom": {"Ge": [[9.542, 1.867, 5.479], [7.82, 7.978, 7.526], [6.609, 12.405, 0.586], [11.0, 7.443, 0.735], [13.804, 13.411, 13.782], [3.671, 6.481, 13.785], [1.831, 1.488, 5.978], [13.994, 6.129, 10.667], [7.956, 14.293, 13.4], [3.378, 9.989, 8.091], [5.725, 1.832, 5.05]], "In": [[14.171, 9.857, 6.782], [14.572, 2.38, 0.506], [4.02, 14.057, 3.068], [11.716, 3.938, 2.562], [9.264, 5.168, 9.268], [11.01, 3.66, 13.762], [3.7, 9.343, 1.994], [5.541, 12.752, 10.811], [2.987, 0.012, 13.79], [4.365, 14.578, 7.606], [14.93, 10.21, 10.514], [12.704, 0.653, 4.636], [5.337, 7.022, 10.563], [11.622, 12.076, 8.548]], "Te": [[3.391, 4.976, 4.393], [3.284, 1.554, 10.981], [1.25, 7.49, 13.85], [11.548, 13.298, 12.485], [3.93, 9.419, 10.687], [14.951, 4.123, 12.114], [5.665, 6.594, 4.407], [4.018, 2.512, 7.008], [0.681, 2.98, 4.208], [5.477, 8.377, 13.772], [11.818, 3.29, 5.357], [8.951, 14.232, 0.767], [4.614, 1.741, 2.754], [13.413, 5.221, 8.303], [5.727, 0.536, 10.164], [9.212, 0.985, 11.889], [12.946, 9.656, 13.588], [9.979, 6.673, 7.032], [10.108, 14.772, 4.166], [10.913, 8.78, 3.881], [2.36, 14.023, 5.443], [4.029, 11.038, 14.814], [11.667, 1.8, 0.698], [11.62, 6.757, 11.539], [1.177, 8.175, 1.477], [9.562, 10.751, 5.737], [1.124, 11.556, 8.397], [12.664, 14.162, 10.06], [12.639, 2.662, 11.646], [6.797, 14.719, 5.929], [13.82, 14.5, 6.922], [8.845, 12.14, 8.269], [1.58, 7.136, 4.442], [0.663, 10.146, 4.292], [3.388, 10.792, 4.376], [5.775, 0.055, 14.617], [0.993, 4.834, 7.722], [3.931, 4.938, 11.73], [6.984, 3.823, 8.176], [9.49, 5.64, 2.256], [5.292, 11.926, 8.134], [8.409, 10.046, 1.38], [7.72, 11.928, 12.315], [0.069, 0.507, 13.22], [1.897, 14.433, 9.769], [13.074, 7.698, 5.152], [4.024, 4.978, 0.823], [7.751, 3.336, 1.901], [2.341, 2.794, 14.844], [5.666, 6.379, 7.816], [0.358, 1.631, 8.129], [1.573, 7.548, 7.296], [2.381, 13.163, 0.944], [7.096, 9.43, 5.511], [7.226, 2.909, 12.075], [8.788, 1.26, 7.961], [12.524, 12.062, 5.809], [8.1, 6.891, 11.204], [8.348, 9.457, 9.664], [14.162, 5.021, 1.721], [9.215, 8.598, 14.226], [8.345, 4.517, 14.065], [12.552, 9.484, 9.217], [10.844, 2.818, 9.234], [14.906, 0.577, 2.796], [5.784, 7.429, 1.685], [7.662, 3.655, 4.757], [2.947, 12.78, 11.898], [12.581, 9.542, 1.391], [0.171, 11.161, 13.211], [13.511, 13.122, 1.276], [1.116, 7.657, 10.597], [6.278, 12.451, 3.279], [10.645, 11.936, 1.161], [12.638, 6.013, 14.191]]}}, "structure_relaxed_by_dft": {"cubic_cell_side_angstrom": 15.188, "positions_angstrom": {"Ge": [[9.607, 1.885, 5.377], [7.953, 8.247, 7.715], [6.688, 12.961, 0.763], [11.18, 7.473, 0.859], [14.028, 13.514, 13.768], [3.733, 6.39, 14.189], [1.888, 1.428, 5.871], [14.155, 6.157, 10.631], [8.029, 14.5, 13.524], [3.438, 10.076, 8.488], [5.786, 1.709, 4.888]], "In": [[14.353, 9.838, 6.643], [14.644, 2.274, 0.42], [3.775, 14.144, 3.145], [11.769, 3.848, 2.442], [9.114, 5.204, 9.331], [11.18, 3.721, 13.777], [3.896, 9.335, 2.262], [5.535, 12.501, 10.966], [2.975, 15.125, 14.168], [4.361, 14.62, 7.724], [15.088, 10.324, 10.498], [12.878, 0.643, 4.584], [5.614, 7.397, 11.204], [11.769, 12.185, 8.567]], "Te": [[3.279, 5.142, 4.748], [3.591, 1.74, 10.817], [1.328, 7.366, 14.365], [11.765, 13.344, 12.474], [4.017, 9.789, 11.166], [15.108, 4.119, 11.994], [5.496, 6.777, 4.885], [4.143, 2.346, 6.923], [0.679, 2.847, 4.06], [5.635, 8.231, 14.255], [11.887, 3.281, 5.275], [9.023, 14.392, 0.786], [4.437, 1.642, 2.717], [13.348, 5.452, 8.273], [5.897, 0.381, 10.145], [9.352, 0.915, 11.909], [13.185, 9.85, 13.848], [9.938, 6.729, 7.118], [10.269, 14.863, 4.173], [10.884, 8.762, 3.855], [2.324, 14.012, 5.597], [4.198, 10.735, 15.023], [11.71, 1.737, 0.528], [11.919, 7.017, 11.655], [1.133, 8.452, 1.856], [9.801, 10.782, 5.705], [1.242, 11.746, 8.503], [12.795, 14.319, 10.057], [12.695, 2.762, 11.559], [6.926, 14.681, 5.774], [14.027, 14.673, 6.9], [8.984, 12.331, 8.319], [1.004, 6.766, 4.371], [0.749, 10.691, 4.24], [3.433, 10.5, 4.809], [5.863, 0.245, 14.765], [0.677, 4.952, 7.336], [4.16, 5.079, 11.993], [6.605, 4.325, 8.35], [9.484, 5.443, 2.04], [5.379, 11.976, 8.171], [8.605, 10.16, 1.485], [7.674, 12.042, 12.726], [0.106, 0.543, 13.221], [1.976, 14.822, 9.818], [13.047, 7.636, 5.219], [3.9, 4.775, 1.056], [7.857, 3.205, 1.423], [2.335, 2.804, 14.878], [5.64, 6.917, 8.33], [0.389, 1.781, 8.0], [1.421, 7.754, 7.383], [2.447, 13.028, 0.949], [7.255, 9.588, 5.615], [7.336, 2.802, 12.031], [8.639, 1.442, 7.783], [12.726, 12.178, 5.837], [8.451, 7.092, 11.374], [8.606, 9.794, 9.755], [14.27, 4.876, 1.686], [9.377, 8.678, 14.476], [8.42, 4.48, 14.028], [12.721, 9.576, 9.188], [10.69, 2.829, 9.285], [15.012, 0.408, 2.629], [5.812, 7.25, 2.145], [7.671, 3.498, 4.466], [2.937, 13.154, 11.973], [12.708, 9.682, 1.5], [0.298, 11.237, 13.217], [13.703, 13.229, 1.12], [1.158, 7.7, 10.368], [6.286, 12.919, 3.541], [10.749, 12.017, 1.221], [12.768, 6.091, 14.248]]}}, "run_times": ["melt and quench on a learned NEP in LAMMPS, and an anneal on PET-MAD-S 1.6, 6 runs (100 atoms): 756 to 1,438 s each on 4 vCPUs (AMD EPYC, Intel Xeon).", "r²SCAN+rVV10 relaxation in VASP, 6 runs (100 atoms): 972 to 4,157 s each on 16 vCPUs (AMD EPYC).", "r²SCAN response to a field in VASP, with no result, 3 runs: 126 to 5,978 s each on 16 vCPUs (AMD EPYC, Intel Xeon).", "r²SCAN+rVV10 elastic constants in VASP, 6 runs (100 atoms): 1,029 to 2,139 s each on 16 vCPUs (AMD EPYC, Intel Xeon).", "HSE06 levels in VASP, 4 runs (100 atoms): 186 to 273 s each on 16 vCPUs (AMD EPYC, Intel Xeon).", "r²SCAN optical spectrum in VASP, 4 runs (100 atoms): 385 to 594 s each on 16 vCPUs (AMD EPYC, Intel Xeon).", "r²SCAN response to a field in VASP (100 atoms): 1,741 s on 16 vCPUs (Intel Xeon).", "r²SCAN+rVV10 force constants in VASP (100 atoms): 558 s on 16 vCPUs (AMD EPYC)."]}